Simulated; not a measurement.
{"formula": "In2BiSb", "space_group": "P-4m2", "property": "relaxed structure and formation energy", "method": {"name": "r²SCAN+rVV10", "program": "dft", "known_error": "On compounds with a large volume per atom in our tests, it missed measured formation enthalpies by 0.06 eV per atom and volumes by 1.7% on average. Its competing phases and elements may have used one too. Put on one zero, their energies agreed within 0.13 meV per atom in nine of ten, but about one magnetic run in fifty ended in another state."}, "notes": ["A learned potential took the relaxation's first steps, and DFT finished it. No distortion of lower symmetry was looked for, except any that an order of spins or orbitals brings, so the crystal may be unstable against one.", "The hull is built from a list of measured and predicted phases of these elements, in the same method. Most of those were relaxed by a learned potential and then loosely by DFT, which in a few left the potential's cell as it was.", "Without spin–orbit coupling, which lowers free atoms of Tl, Pb, Bi and Po, the cohesive energy is too high.", "The formation energy is relative to fcc In, rhombohedral Bi and rhombohedral Sb."], "caution": "Some of these results are doubtful; see the notes after them.", "values": {"formation_energy_eV_per_atom": -0.117, "energy_above_hull_meV_per_atom": 4, "cohesive_energy_eV_per_atom": 2.78, "band_gap_eV": 0.0, "states_at_fermi_level_per_eV_per_atom": 0.005, "unenhanced_sommerfeld_coefficient_mJ_per_K2_per_mol_of_atoms": 0.011, "density_g_per_cm3": 6.42, "volume_Å3_per_atom": 36.21, "magnetic_order": "none", "formation_energy_with_spin_orbit_eV_per_atom": -0.109, "band_gap_with_spin_orbit_eV": 0.0, "states_at_fermi_level_with_spin_orbit_per_eV_per_atom": 0.03, "dimensions_of_bonding": 3, "is_polar": false, "nearest_neighbours_Å": {"In–Sb": 2.84, "In–Bi": 2.89}, "neighbours": {"In": "2 Sb at 2.84 Å and 2 Bi at 2.89 Å", "Bi": "4 In at 2.89 Å [tetrahedron]", "Sb": "4 In at 2.84 Å [tetrahedron]"}, "lowest_mixture_of_other_formulas": [{"formula": "InBi", "space_group": "F-43m", "share_of_atoms": 0.5, "formation_energy_eV_per_atom": -0.04, "structure_is_from": "the Materials Project"}, {"formula": "InSb", "space_group": "F-43m", "share_of_atoms": 0.5, "formation_energy_eV_per_atom": -0.201, "structure_is_from": "the Materials Project"}], "energy_above_that_mixture_meV_per_atom": 4}, "structure": {"cell": {"a": 4.675, "c": 6.628}, "sites": [["In", "2g", 0, 0.5, 0.2566], ["Bi", "1a", 0, 0, 0], ["Sb", "1c", 0.5, 0.5, 0.5]], "relaxed_in": "r²SCAN+rVV10", "before_relaxation": {"source": "a calculated one from the Alexandria database", "space_group": "P-4m2", "cell": {"a": 4.764, "c": 6.734}, "sites": [["In", "2g", 0, 0.5, 0.257], ["Bi", "1a", 0, 0, 0], ["Sb", "1c", 0.5, 0.5, 0.5]]}}, "notes_on_the_results": {"notes": ["The values with spin–orbit coupling rest on a further run, with no atom moved. All the others leave it out. The states vary steeply with energy near the Fermi level, so their average can be far from the density at that level itself.", "The states at the Fermi level are averaged over about 0.1 eV. The mesh of k-points doesn't resolve so few, so they and the Sommerfeld coefficient are only rough.", "The InBi in the mixture lies 13 meV per atom below a measured form, which is in space group P4/nmm (COD 9008957).", "Another structure of this formula, one from Alexandria in space group I-42d, lies 2 meV per atom below the crystal, which counts as a tie, and has nearly the same volume.", "No moments survive from a start with parallel spins.", "Any gap is under 0.05 eV, as the valence and conduction bands touch or nearly do. They are at most 0.01 eV apart.", "With spin–orbit coupling it has no gap, as the valence and conduction bands overlap by at least 0.18 eV. Without it there is none, as they touch.", "Its bands, in r²SCAN+rVV10, touch or overlap only slightly, and that functional can close a real gap."]}, "run_times": {"relaxation_and_ground_state": ["The learned potential PET-MAD, first guess at the structure, which DFT may not use (4 atoms): 11 s on 4 vCPUs (AMD EPYC).", "r²SCAN+rVV10 single point, 3 runs (4 atoms): from 10 s (216 k-points, spin-polarised, light settings) to 14 s (64 k-points, spin-polarised) on 4 vCPUs (AMD EPYC), summing to 37 s.", "r²SCAN+rVV10 relaxation (4 atoms, 256 k-points, 5 steps): 17 s on 4 vCPUs (AMD EPYC).", "r²SCAN+rVV10 relaxation (4 atoms, 1,372 k-points, 3 steps): 15 s on 16 vCPUs (AMD EPYC).", "r²SCAN+rVV10 single point with band energies, 2 runs (4 atoms, 294 k-points): 13 s (bands at 3 k-points) and 18 s (bands at 157 k-points) on 4 vCPUs (AMD EPYC).", "r²SCAN+rVV10 single point with band energies (4 atoms, 294 k-points, bands at 481 k-points): 12 s on 16 vCPUs (AMD EPYC).", "r²SCAN+rVV10 single point with density of states (4 atoms, 864 k-points): 31 s on 4 vCPUs (AMD EPYC).", "r²SCAN+rVV10+SOC single point with density of states (4 atoms, 864 k-points): 21 s on 16 vCPUs (AMD EPYC).", "r²SCAN+rVV10+SOC single point with band energies (4 atoms, 864 k-points, bands at 11 k-points): 14 s on 16 vCPUs (AMD EPYC).", "Together these used 25 vCPU-minutes."]}}